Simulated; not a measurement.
{"property": "XPS core-level shifts at a defect", "host": "bulk 2H-MoS₂", "formula": "MoS2", "space_group": "P6_3/mmc", "defect": "Ti on a site of Mo next to a vacancy of S", "symbol": "Ti_Mo–v_S(0)", "charge": 0, "series": ["Core-level shifts of the host's atoms around a guest on a site of Mo next to a vacancy of S in bulk 2H-MoS₂"], "method": "Every value is calculated by DFT, and not measured, in the plane-wave PAW program VASP 6.6.1. The cell has 120 sites, on the measured lattice (Physical Review B 65, 0921051, 2002), with one mean-value k-point, a cutoff of 320 eV and the PAW files Mo_sv, S_GW and Ti_sv. The start is the lowest state of this charge in an earlier search of many sites, shapes and spins, in r²SCAN and HSE06. Its relaxation is in the meta-GGA r²SCAN, as a closed shell. That state's bonds, charges and core levels are used to choose at most three atoms, within 5.5 Å of the defect. On that structure, r²SCAN, the screened hybrid HSE06 and the GGA PBEsol give each one's binding energy as the difference of two total energies (ΔSCF), without and with a whole core hole. Its electron leaves the cell, the valence electrons relax, and the atoms and the other core electrons are held. The hole has no spin, and there is no spin–orbit coupling. Such an energy holds a constant of the PAW file, so only its shift is given, from a reference in the same supercell. Our own code aligns each cell with the perfect one by its far atoms' core levels, and takes out the potential of a charged defect's images, as Kumagai and Oba's point charges (Phys. Rev. B 89, 195205) in the crystal's calculated static permittivity. Bader charges are from critic2, with the smooth valence density summed in the whole density's basins, so they can differ from all-electron ones. The warm-ups start from neutral atoms' density, which in a charged cell draws a harmless warning from VASP's mixer (BRMIX).", "definitions": "A positive shift is to a higher binding energy. It's that between two peaks of one sample, with one Fermi level, in the limit of few defects. A defect that moves the Fermi level also moves all the peaks together, which isn't counted. A charged defect's own potential is counted, with no screening by free carriers or by a nearby defect of the other sign. The initial-state part is from the Kohn–Sham core level in the ground state, and the screening part is the rest, which is negative where the electrons screen the hole better than at the reference. The final state is the one that an SCF with a closed shell reached, and there are no satellites, widths or intensities. Few atoms lie beside a dilute defect, so a shift doesn't show that its peak could be seen. A small v is a vacancy.", "lab_check": "This method missed its lab check, whose mark was a mean miss of 25%. On 36 shifts of a host's atom with one or two known bonds changed, r²SCAN's mean miss was 0.63 eV, or 56% of the measured shifts' mean size (59% in HSE06 and 52% in PBEsol). Of the 34 that were measured at 0.3 eV or more, it gave 33 the right sign and 1 almost no shift, but it gave the smaller shift of Si–H in silicon the wrong sign. All are lines of O, C, Si, Ge or As, so no metal's line was checked, and none was measured at a lone defect in a bulk crystal. They are of the same bond at a surface, at an interface or in a film, where its strain, screening and charge differ. Our shift was too large in 13 of the 14 where our defect was charged (mostly O–H), and too small in 15 of the 22 where it was neutral. On 6 shifts between two forms of a guest, mostly in heavily doped or implanted samples, r²SCAN's mean miss was 2.55 eV (89%), with every sign right. Most of that miss is from two shifts in SiO₂ between forms of opposite charge, which it made about 2.5 times too large.", "known_error": "In our tests in r²SCAN, a cell about twice as large moved 35 shifts at 16 charged defects by a mean 0.02 eV (1.5% of their mean size) and at most 0.08, and 12 shifts at 6 neutral ones by a mean 0.04 eV (6%) and at most 0.15, at a deep defect in silicon. A cutoff of 600 eV with harder PAW files for the light elements moved 20 shifts by a mean 0.01 eV (0.7%). Like atoms' core levels in the perfect cells differ by up to 0.04 eV, and mostly by under 0.01, so a shift of under 0.1 eV means little. Searching 61 defects again, with three times the random moves, found a lower state at 7 of their 183 stable charges (4%).", "notes": ["In the search for starts, another spin was too close to this closed shell to tell which is lower.", "In r²SCAN a triplet of Ti_Mo–v_S(0) lies 0.06 eV above the closed shell, at its structure, so the closed shell may not be the ground state.", "In our tests on a few gas molecules, the frozen core of this PAW file for S made S 2p shifts about 6% larger than all-electron ΔSCF's in PySCF.", "In our test on one pair of gas molecules, the frozen core of this PAW file for Mo made the Mo 3d shift 7% larger than all-electron ΔSCF's in PySCF."], "lines": [{"line": "Ti 2p", "atom": "Ti1", "which": "the defect's own Ti", "neighbours_in_r²SCAN": "5 S at 2.32 to 2.39 Å", "Bader_charge_in_r²SCAN_e": 1.57, "against": "the line of Ti_Mo(-2) in the same crystal", "no_value": {"r²SCAN": "With the core hole, the far atoms feel about half of the usual charge or less, by a rough test of ours. So unless a filled defect level is only polarised, the valence band may have given the defect much of an electron, leaving a hole spread over the cell, whose energy this cell can't give."}}, {"line": "S 2p", "atom": "S2", "which": "the S whose bonds the defect changes most, or one of several such, which is on or near a site of its own, 2.3 Å from the nearest part of the defect", "neighbours_in_r²SCAN": "2 Mo at 2.31 to 2.32 Å and 1 Ti at 2.32 Å", "Bader_charge_in_r²SCAN_e": -0.8, "against": "the line of S in the perfect crystal", "no_value": {"r²SCAN": "With the core hole, the far atoms feel about half of the usual charge or less, by a rough test of ours. So unless a filled defect level is only polarised, the valence band may have given the defect much of an electron, leaving a hole spread over the cell, whose energy this cell can't give."}}, {"line": "Mo 3d", "atom": "Mo7", "which": "the Mo whose bonds the defect changes most, or one of several such, which is on or near a site of its own, 2.5 Å from the nearest part of the defect", "neighbours_in_r²SCAN": "5 S at 2.32 to 2.39 Å", "Bader_charge_in_r²SCAN_e": 1.1, "against": "the line of Mo in the perfect crystal", "shift_eV": {"r²SCAN": -0.48, "HSE06": -0.37, "PBEsol": -0.46}, "agreement_between_methods": "The three methods agree on the sign. They span 0.11 eV, or 25% of their mean size.", "parts_in_r²SCAN_eV": {"initial_state": -0.25, "screening": -0.23}, "alignment_and_images_included_in_r²SCAN_eV": -0.15, "reference_sites_in_r²SCAN": [{"neighbours": "6 S at 2.40 Å", "Bader_charge_e": 1.24}]}], "structure_in_r²SCAN": {"shape": "One Ti lies on a 6-fold site of Mo, with 5 S at 2.32 to 2.39 Å. A 3-fold site of S is empty, 2.57 Å from the Ti.", "largest_force_eV_per_Å": 0.04, "triplet_above_the_closed_shell_at_this_structure_and_k_point_eV": 0.06, "nearest_and_most_shifted_atoms": {"columns": "atom, x, y and z (Å from the defect's middle), Bader charge (e), and initial-state shift (eV; Mo 3d, S 2p and Ti 2p) from its own site in the perfect crystal, or for one of the defect's own atoms from its reference", "rows": ["Ti1 0.002 -0.972 0.843 +1.57 +1.18", "S2 -0.002 0.960 2.123 -0.80 -0.02", "S3 1.613 -1.826 2.322 -0.71 -0.42", "S4 -1.617 -1.825 2.322 -0.71 -0.43", "S5 1.567 -1.738 -0.790 -0.74 -0.50", "S6 -1.569 -1.738 -0.787 -0.74 -0.49", "Mo7 1.598 1.943 0.768 +1.10 -0.25", "Mo8 -1.601 1.941 0.770 +1.11 -0.23", "Mo9 1.604 -3.616 0.722 +1.23 -0.23", "Mo10 -1.610 -3.616 0.725 +1.23 -0.22", "S11 3.104 0.983 -0.815 -0.65 -0.08", "S12 -3.111 0.983 -0.815 -0.66 -0.08", "S13 1.553 3.691 -0.846 -0.64 -0.09", "S14 -1.559 3.691 -0.846 -0.64 -0.09", "Mo15 3.167 -0.836 0.753 +1.24 -0.14", "Mo16 -3.173 -0.838 0.754 +1.24 -0.13"]}, "references": {"Ti_Mo(-2)": "One Ti lies on a 6-fold site of Mo, with 6 S at 2.40 to 2.41 Å."}, "primitive_cell_Å": ["3.1690 0.0000 0.0000", "-1.5845 2.7444 0.0000", "0.0000 0.0000 12.3240"], "supercell_matrix": [[4, 0, 0], [0, -1, -1], [3, 5, 0]], "nearest_image_Å": 12.7}, "run_times": ["r²SCAN relaxation in VASP, with core levels and a triplet's single point, 2 runs (119 to 120 atoms): 471 to 1,132 s each on 16 vCPUs (AMD EPYC).", "r²SCAN relaxation of the perfect cell in VASP, with core levels (120 atoms): 196 s on 16 vCPUs (AMD EPYC).", "r²SCAN single point in VASP, and its Bader charges in critic2, 3 runs (119 to 120 atoms): 137 to 245 s each on 16 vCPUs (AMD EPYC).", "r²SCAN single points without a core hole and with each, in VASP, from a semilocal warm-up, 4 runs (119 to 120 atoms): 333 to 934 s each on 16 vCPUs (AMD EPYC, Intel Xeon).", "HSE06 single point without a core hole, in VASP, from a semilocal warm-up, 2 runs (119 to 120 atoms): 784 to 1,398 s each on 16 vCPUs (AMD EPYC).", "HSE06 single point with a core hole, in VASP, from a semilocal warm-up, 2 runs (119 to 120 atoms): 765 to 1,016 s each on 16 vCPUs (AMD EPYC).", "PBEsol single points without a core hole and with each, in VASP, from a semilocal warm-up, 2 runs (119 to 120 atoms): 253 to 714 s each on 16 vCPUs (AMD EPYC, Intel Xeon).", "PBEsol single point without a core hole, in VASP, from a semilocal warm-up (120 atoms): 152 s on 16 vCPUs (AMD EPYC)."]}